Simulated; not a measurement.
{"formula": "NbAuAl", "space_group": "I4mm", "property": "orbital make-up of the electronic states", "method": {"name": "r²SCAN, with Löwdin's projections of the states", "program": "our DFT code", "known_error": "In our tests on 61 crystals, our DFT code and VASP agreed within 0.05 eV on a centre and 1 point on a share nine times in ten, but another choice of orbitals often changes a share by 10 to 60% of itself, and typically moves a centre by 0.1 eV, or by 0.3 for an early metal's d and 0.7 for a metal's p."}, "notes": ["Our DFT code projects the states on free atoms' orbitals, made orthogonal by Löwdin's method, and our own script averages over energy, so counts and shares are approximate.", "A shell's centre is the mean energy of the middle 80% of its filled states, over all its element's atoms, and its marks are the means around their 10% and 90% points. Its count includes its share of the bonds, so a formally empty shell has one too.", "Energies are from the Fermi level, and states are counted down to −12 eV, or −17 for Nb 4d and Al 3p. A shell may have gaps between its marks, so its centre is a mean and needn't be a level. Weight in a distant band can pull a mark far out, and the centre too.", "Densities of states are of both spins, and are converged to about 5%, except beside narrow peaks and in dips. Those at the Fermi level are averaged over about 0.1 eV, so beside a steep edge they take in its tail.", "The rest of the states lies in shells that aren't named, such as most elements' outer s, or in no orbital, as between the atoms. Most metals' empty p shells aren't projected on, so their neighbours' counts and shares take in part of that weight.", "These states are calculated without spin–orbit coupling, which would split Au 5d."], "values": {"filled_shells": {"Nb 4d": {"electrons_per_atom": 4.4, "centre_eV": -2.36, "lower_mark_eV": -5.7, "upper_mark_eV": -0.6}, "Au 5d": {"electrons_per_atom": 9.6, "centre_eV": -5.84, "lower_mark_eV": -7.3, "upper_mark_eV": -3.8}, "Al 3p": {"electrons_per_atom": 2.3, "centre_eV": -4.32, "lower_mark_eV": -8.4, "upper_mark_eV": -1.3}}, "states_at_the_fermi_level_per_eV_per_atom": 0.6, "mean_states_per_eV_per_atom_in_ranges_from_the_fermi_level": {"−1.5 to 0 eV": 0.46, "−0.3 to 0 eV": 0.45, "0 to 0.3 eV": 0.57, "0 to 1.5 eV": 0.68}, "shares_at_the_fermi_level_percent": {"Nb 4d": 67, "Al 3p": 13, "Au 5d": 8, "the rest": 12}, "states_at_the_fermi_level_per_eV_per_atom_of_its_element": {"Nb 4d": 1.21, "Au 5d": 0.14, "Al 3p": 0.23}}, "structure": {"cell": {"a": 2.992, "c": 11.097}, "sites": [["Nb", "2a", 0, 0, 0], ["Au", "2a", 0, 0, 0.3158], ["Al", "2a", 0, 0, 0.6681]], "relaxed_in": "r²SCAN", "starting_structure": "a calculated one from the Alexandria database"}, "ground_state": {"method": "r²SCAN", "program": "our DFT code", "energy_above_hull_meV_per_atom": 70, "magnetic_order": "none"}, "notes_on_the_results": {"notes": ["Within 1.5 eV of the Fermi level the density of states, per eV and atom and averaged over about 0.1 eV, is highest (1.19) at +1.15 eV. Within 1.5 eV of the Fermi level it is lowest (0.30) at −0.50 eV."]}, "run_times": {"this_property": ["Our DFT code, r²SCAN single point with density of states (3 atoms, 12×12×12 k-mesh, 23×23×23 k-mesh for the density of states): 55 s on 4 vCPUs (Intel Xeon)."]}}